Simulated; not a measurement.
{"formula": "Y2RuPd", "space_group": "Fm-3m", "property": "Bader charges", "method": {"name": "r²SCAN, with Bader's analysis of the density", "program": "our DFT code", "known_error": "In our tests on over 100 crystals, our DFT code's and VASP's mean charges of an element differed by 0.01 e in the median, and by about 0.3 e at most, in perchlorates, where our DFT code's match a calculation with all the electrons."}, "notes": ["A Bader charge is not an oxidation state: in a salt it's usually smaller, and in an alloy it also counts how the atoms share the space.", "Our own script averages the atoms' charges, and gives any maximum of the density on a bond between two like atoms of a non-metal or metalloid to those atoms.", "Electrons between the atoms, as in an electride, count as an atom's unless the density has a maximum there."], "structure": {"cell": {"a": 6.88}, "sites": [["Y", "8c", 0.25, 0.25, 0.25], ["Ru", "4a", 0, 0, 0], ["Pd", "4b", 0.5, 0.5, 0.5]], "relaxed_in": "r²SCAN", "starting_structure": "a calculated one from the Open Quantum Materials Database"}, "values": {"mean_charges_e": {"Y": 1.58, "Ru": -1.72, "Pd": -1.43}, "mean_basin_volumes_Å3": {"Y": 14.8, "Ru": 27.0, "Pd": 24.7}}, "ground_state": {"method": "r²SCAN", "program": "our DFT code", "energy_above_hull_meV_per_atom": 42, "magnetic_order": "none"}, "notes_on_the_results": {"notes": ["The remaining notes are on the crystal's structure and ground state.", "The crystal lies 42 meV per atom above another structure of this formula, one from OQMD in space group P4/mmm."]}, "run_times": {"this_property": ["Our DFT code, r²SCAN single point with Bader charges (4 atoms, 14×14×14 k-mesh): 13 s on 4 vCPUs (Intel Xeon)."]}}